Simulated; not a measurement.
{"formula": "HgInAsSe", "space_group": "R3m", "property": "point defect", "of": {"defect": "F on Se's site"}, "method": {"name": "r²SCAN+rVV10 supercell at one k-point, searched from several starting structures in PBEsol, corrected for its size, and set against HSE06's band edges", "program": "VASP 6.6.1, with our DFT code for the band edges and the permittivity, and pydefect 0.10.1 for the correction", "known_error": "Twenty donors' levels were 0.15 eV from measured ones on average, but the seven deeper than 0.1 eV were 0.4 off and the worst 1.4; formation energies were 0.5 eV off for Schottky and Frenkel pairs, nearly all in halides, and a like calculation of neutral oxygen vacancies was 0.8 eV off; those tests had no host whose gap r²SCAN closes."}, "notes": ["Charges from +1 to −1 were calculated, in a supercell of 48 atoms whose images lie 11.4 Å apart. There, at one mean-value k-point, away from Γ, VASP relaxed eleven defect structures with PBEsol, and then, with r²SCAN+rVV10, the best at each charge that the defect held. A relaxation stops, often at its first step in the second functional, once it is predicted to gain under 4 meV more in the first or 8 meV in the second, and that gain is counted. One that runs out of steps may have up to 50 meV left. The size correction (after Kumagai and Oba) uses a static permittivity of 16.0 to 18.5 by axis, from our DFT code's perturbation theory with r²SCAN. That functional gives this crystal next to no gap, so the permittivity is a rough one, from a coarse k-mesh that avoids the points of high symmetry.", "F₂ is taken as no richer than at 1000 K and 1 bar, and all else is at 0 K."], "caution": "Some of these results are doubtful; see the notes after them.", "values": {"host_band_gap_eV": 0.2, "stable_charges": [1, 0], "transition_levels": [{"charges": "+1/0", "above_valence_band_eV": 0.2, "below_conduction_band_eV": 0.0, "kind": "shallow donor"}], "formation_energy_with_fermi_level_at_valence_band_top_eV": {"+1": 0.54, "0": 0.74}, "formation_energy_with_fermi_level_in_mid_gap_eV": 0.64, "growth_for_these_energies": {"favours_the_defect": "most", "chemical_potentials_from_elements_at_0_K_eV": {"F": -3.54, "Se": -0.65}, "in_equilibrium_with": ["the phases into which the crystal would decompose, in its place", "elemental As", "elemental Hg", "solid InAs from the Materials Project", "solid HgIn₃AsSe₄ (structure by analogy)", "solid InF₃ from the Materials Project"]}}, "structure": {"cell": {"a": 4.311, "c": 21.274}, "sites": [["Hg", "3a", 0, 0, 0], ["In", "3a", 0, 0, 0.4926], ["As", "3a", 0, 0, 0.1207], ["Se", "3a", 0, 0, 0.6159]], "relaxed_in": "r²SCAN+rVV10", "starting_structure": "a calculated one, made by putting other elements into a structure from the Materials Project or the Crystallography Open Database and relaxing it with the learned potential PET-OMat"}, "ground_state": {"method": "r²SCAN+rVV10", "program": "our DFT code", "energy_above_hull_meV_per_atom": 24, "magnetic_order": "none"}, "notes_on_the_results": {"notes": ["Aligned by the mean electrostatic potential, HSE06's valence-band top lies 0.18 eV below r²SCAN+rVV10's, and its conduction-band bottom 0.03 eV above r²SCAN+rVV10's, whose gap is 0.00 eV with the supercell's settings. Since its bands meet or nearly do, r²SCAN+rVV10's edges needn't be the same states as HSE06's, so whatever rests on them is rough. Spin–orbit coupling is left out, and may narrow that gap by up to a few tenths of an eV. Unless it is said below, a deep level stays put while those edges move, so its depth changes by that edge's shift.", "The level (+1/0) is shallow: no deeper state of its electron was found by a search that began in PBEsol, and a hydrogen-like model with a calculated band mass of 0.064 free-electron masses binds it by under 0.01 eV.", "At a charge of +1, it has 1 In at 2.07 Å, where Se had 1 In at 2.62 Å and 3 Hg at 2.71 Å (of which 3 Hg are now 3.01 to 3.36 Å away), and lies 0.4 Å off the site.", "These energies put the crystal 24 meV per atom above its competing phases of other formulas, which is within the functional's error, so it is taken as level with them, which narrows the chemical potentials' range or fixes them.", "At a charge of −1 the extra electrons spread widely from each of the search's usual starting structures that settled in PBEsol, whose conduction band lies too low. So four distorted starting structures were relaxed again at a k-point where that band lies 0.40 eV higher. The lowest structure that kept those electrons localised was relaxed in r²SCAN+rVV10 at the usual k-point, and kept them there too.", "With the Fermi level at the valence-band top, the formation energy is 2.24 eV at a charge of −1. By these runs that charge is never stable, and in a larger cell the defect may not keep it.", "With so narrow a gap in r²SCAN the bands are far from parabolic, so the band mass is rough, and so is a shallow level's depth. Only the nearest neighbours are listed, so longer bonds may be left out.", "The remaining notes are on the crystal's structure and ground state.", "The ground state's bands, in r²SCAN+rVV10, touch or overlap only slightly, and that functional can close a real gap."]}, "run_times": {"this_property": ["Our DFT code, r²SCAN single point, 2 runs (4 atoms): 4 s (108 k-points) and 31 s (2,048 k-points) on 4 vCPUs (AMD EPYC).", "Our DFT code, r²SCAN single point with band energies, 2 runs (4 atoms, 500 k-points): 13 s (bands at 3 k-points) and 22 s (bands at 213 k-points) on 4 vCPUs (AMD EPYC).", "Our DFT code, r²SCAN single point with band energies (4 atoms, 500 k-points, bands at 663 k-points): 14 s on 16 vCPUs (AMD EPYC).", "Our DFT code, HSE06 single point (4 atoms, 196 k-points): 37 s on 16 vCPUs (AMD EPYC).", "Our DFT code, HSE06 single point with band energies, 2 runs (4 atoms, 196 k-points, bands at 3 k-points): 47 to 57 s each on 16 vCPUs (AMD EPYC).", "Our DFT code, r²SCAN single point with band energies (4 atoms, 196 k-points, bands at 4 k-points): 4 s on 4 vCPUs (AMD EPYC).", "Our DFT code, r²SCAN DFPT permittivity and Born charges with their ground state (4 atoms, 64 k-points): 82 s on 4 vCPUs (AMD EPYC).", "Our DFT code, r²SCAN DFPT Γ-point phonons with their ground state (4 atoms, 64 k-points): 3.2 min on 4 vCPUs (AMD EPYC).", "pydefect, finite-size charge corrections, 11 runs: 1 to 3 s each on 4 vCPUs (AMD EPYC), summing to 25 s.", "Its runs, timed or not, include those on the perfect crystal, and any on an element, but not those behind its hull of competing phases."]}}